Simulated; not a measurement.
{"step": "Si• + H₂O → Si–OH + H", "site": "a dangling bond on Si, backed by three Si", "place": "0.8 Å into the Si from interface 2, Si(001) under SiO₂", "stack": "SiO₂ on Si(001) (model 3)", "series": ["a molecule that passivates one dangling bond and frees an H atom (at H110, a dangling bond on Si, backed by three Si) in a stack of SiO₂ on Si(001) (model 3), by the molecule", "the step X• + H₂O → X–OH + H (X is the site's own atom), at the dangling bonds in a stack of SiO₂ on Si(001) (model 3)", "X• + H₂O → X–OH + H (X is the site's own atom), at the dangling bond that H110 leaves in a stack of SiO₂ on Si(001) (model 3), and in stacks of the same bonding, by the channel's share of Ge"], "model": "The clean cell has 208 atoms and is 10.9 × 10.9 Å in the plane. It repeats 18 Å of Si and 12 Å of amorphous SiO₂, with no vacuum. In the plane the Si has r²SCAN's lattice constant (a = 5.444 Å). The film is one small, fully bonded network of about 2.2 g/cm³, which stands in for the glass. The channel's atoms with one, two and three bonds to O number 2, 5 and 2 at interface 1, and 2, 5 and 0 at interface 2. The cell is one of 48 networks that were annealed by switching bonds under a model of springs, with six H atoms on chosen sorts of site. The learned potential PET-MAD relaxed the lowest, and r²SCAN chose among eight for a low energy, a clean gap, a small field in the channel and a usual density. The cell was aged until 47 anneals and pushes with PET-MAD proposed nothing that r²SCAN put 0.01 eV lower. r²SCAN then relaxed its atoms and its period. A real interface has many local structures, and this is only one. The disorder of so small a cell leaves a built-in field of about 0.5 V/nm in the film, in HSE06, which shifts its levels with depth.", "method": "Plane-wave PAW DFT in our DFT code, with waves that fade out about a cutoff of 510 eV and end at 561, the one k-point (¼, ¼, ¼) and 0.01 eV of Gaussian smearing. A model of springs sketched routes for this step, with its possible partners and the sides from which they meet. PET-MAD and another learned potential followed those, and proposed 6 routes. The meta-GGA r²SCAN took a single point at each one's top, and relaxed the ends of each, with all atoms free in a fixed lattice. It ran a climbing-image nudged elastic band of five inner images on 3 of them, and the one with about the lowest top is given, with a preference for the named bonds and for low ends. The screened hybrid HSE06 then relaxed that route's ends and band again. The values in the double range-separated hybrid HISS and the long-range corrected hybrid LC-ωPBE are single points on HSE06's structures. The values in r²SCAN+rVV10 and the GGA RPBE are single points on r²SCAN's structures. The periodic images of each stage's fitted dipole are removed by this study's own model of layered dielectrics. Every functional's start, top and end were solved with a search for lower electronic states. This is one step at one site of one model, and another mechanism can be lower. The energies have no vibrations, tunnelling or temperature.", "known_errors": "Against 10 measured activation energies of H₂'s reaction with dangling bonds and of the H's loss, with zero-point terms, HSE06 was 0.35 eV off on average (16% of their size). That missed our marks, but beat predicting no change between like cases. The others' mean misses were: HISS 0.36 eV (17%), r²SCAN 0.39 eV (18%). At the Si and Ge of a channel, its barriers counted from H₂ in the gas were on average 0.33 eV too low (21%), and its energies to free an H atom 0.48 eV too high (18%). Some of the measured barriers count from H₂ dissolved in the oxide, which could move that first error by 0.1 eV (6%) either way. Those are all in Si, SiGe, SiC or SiO₂, and no other material's, passivant's or step's energy was checked. In 162 cases drawn at random, a wider search from another seed found a top over 0.1 eV lower in r²SCAN for 11, by up to 1.05 eV (65% of its barrier). In 124 cases, VASP's r²SCAN barrier on the same structures differed by 0.01 eV on average (0.9%). A site alone was relaxed once from the clean stack's structure, with no search for lower forms. ", "notes": ["In HSE06 and r²SCAN the step between the relaxed ends differs from its name, as Si7–O209 is bonded at both ends.", "In HSE06 the H that is given off ends bonded to Si7 and Si15, and not as a free atom.", "In r²SCAN the H that is given off ends bonded to Si15, and not as a free atom.", "In r²SCAN the program warned that an end may lie above its minimum, which would make the barrier from it too low.", "In r²SCAN the path dips at least 0.06 eV under its end on that side of the top, so the barrier from that dip is higher.", "In r²SCAN another route's start, with the reactants placed otherwise, lies 0.09 eV under this one's, so the barrier from there is that much higher.", "In r²SCAN another route's end, with the products placed otherwise, lies 0.12 eV under this one's, so the barrier from there is that much higher.", "The two paths differ in whether Si7–Si15 and Si7–H211 change, so some of the functionals' spread may come from that."], "conventions": "The reaction energy is the end's less the start's. Each is this route's own local minimum, with the reactants or the products side by side, and their lowest form can lie well under it. Atoms keep their numbers in the clean stack, but for added ones and the site's own H, which follow those, and z runs across the layers. Each near atom is given in one periodic image, so a bond may cross the cell's edge. An IAO charge is an atom's charge in our DFT code's intrinsic atomic orbitals.", "bonds_in_HSE06": {"broken": ["Si7–Si15", "O209–H211"], "formed": ["Si7–H211", "Si15–H211"]}, "barrier_eV": {"HSE06": 0.97, "HISS": 1.04, "LC-ωPBE": 0.9, "r²SCAN": 0.86, "r²SCAN+rVV10": 0.87, "RPBE": 0.89}, "reverse_barrier_eV": {"HSE06": 0.91, "HISS": 1.07, "LC-ωPBE": 0.95, "r²SCAN": 0.82, "r²SCAN+rVV10": 0.8, "RPBE": 0.7}, "reaction_energy_eV": {"HSE06": 0.06, "HISS": -0.03, "LC-ωPBE": -0.04, "r²SCAN": 0.04, "r²SCAN+rVV10": 0.06, "RPBE": 0.19}, "eV over the neutral dangling bond alone and H₂O in the gas": {"start": {"HSE06": 0.08, "HISS": 0.14, "LC-ωPBE": 0.37, "r²SCAN": -0.08, "r²SCAN+rVV10": -0.29, "RPBE": 0.43}, "top": {"HSE06": 1.05, "HISS": 1.18, "LC-ωPBE": 1.28, "r²SCAN": 0.78, "r²SCAN+rVV10": 0.58, "RPBE": 1.32}, "end": {"HSE06": 0.14, "HISS": 0.11, "LC-ωPBE": 0.33, "r²SCAN": -0.04, "r²SCAN+rVV10": -0.22, "RPBE": 0.62}}, "agreement_of_the_functionals": {"spread_of_the_barrier": "0.18 eV, or 19% of HSE06's barrier", "all_give_the_reaction_energy_one_sign": false}, "paths": {"HSE06": {"distance_along_it_angstrom": [0.0, 0.95, 1.4, 2.08, 3.18, 3.79, 4.29], "uncorrected_energy_eV": [0.0, 0.09, 0.22, 0.95, 0.15, 0.06, 0.04], "lengths_angstrom": {"Si7–Si15": [2.33, 2.34, 2.36, 2.45, 2.85, 3.01, 3.12], "Si7–O209": [1.93, 1.94, 1.93, 1.76, 1.65, 1.65, 1.64], "Si7–H211": [2.57, 2.45, 2.3, 1.98, 1.96, 1.86, 1.68], "Si15–H211": [3.37, 2.87, 2.53, 1.82, 1.51, 1.52, 1.58], "O209–H211": [0.97, 0.97, 0.98, 1.33, 2.17, 2.28, 2.39]}}, "r²SCAN": {"distance_along_it_angstrom": [0.0, 0.04, 1.87, 2.73, 3.49, 4.39, 5.15], "uncorrected_energy_eV": [0.0, 0.0, 0.84, 0.14, 0.02, -0.04, 0.02], "lengths_angstrom": {"Si7–O209": [1.95, 1.95, 1.77, 1.65, 1.65, 1.65, 1.65], "Si15–H211": [3.37, 3.38, 1.84, 1.55, 1.54, 1.52, 1.54], "O209–H211": [0.98, 0.97, 1.32, 2.23, 2.39, 2.28, 2.38]}}}, "hydrogen's_vibrations_in_r²SCAN": {"moving_atoms_with_all_others_held": ["H211"], "harmonic_modes_per_cm": {"start": [475, 1146, 3482], "top": ["1248i", 782, 999], "end": [422, 605, 1854]}, "zero_point_energy_to_add_eV": {"barrier": {"H": -0.206, "D": -0.146}, "reverse_barrier": {"H": -0.068, "D": -0.048}, "reaction_energy": {"H": -0.138, "D": -0.097}}}, "rates": {"about": "Estimates as (kT/h) exp(−barrier/kT), with any zero-point term above, and with no entropy or tunnelling. They are for atoms that already lie as at that end, so the supply of a reactant isn't in them. A barrier under 0.15 eV has none, nor has a path with no top between its ends, or an end that is held or that lies over a dip. The isotope ratio is from the harmonic partition functions of the modes above. An error of 0.1 eV is a factor of 18 at 125 °C, and of 6 at 400 °C.", "forward at 125 °C": {"log10_per_second": {"HSE06": 3.2, "HISS": 2.4, "LC-ωPBE": 4.1, "r²SCAN": 4.6, "r²SCAN+rVV10": 4.5, "RPBE": 4.3}, "spread_in_decades": 2.2, "rate_over_that_with_D_for_every_moving_H": 6.1}, "forward at 400 °C": {"log10_per_second": {"HSE06": 7.4, "HISS": 6.9, "LC-ωPBE": 8.0, "r²SCAN": 8.3, "r²SCAN+rVV10": 8.2, "RPBE": 8.0}, "spread_in_decades": 1.4, "rate_over_that_with_D_for_every_moving_H": 3.0}, "reverse at 125 °C": {"log10_per_second": {"HSE06": 2.3, "HISS": 0.2, "LC-ωPBE": 1.8, "r²SCAN": 3.4, "r²SCAN+rVV10": 3.7, "RPBE": 4.9}, "spread_in_decades": 4.7, "rate_over_that_with_D_for_every_moving_H": 2.1}, "reverse at 400 °C": {"log10_per_second": {"HSE06": 6.8, "HISS": 5.6, "LC-ωPBE": 6.5, "r²SCAN": 7.5, "r²SCAN+rVV10": 7.7, "RPBE": 8.4}, "spread_in_decades": 2.8, "rate_over_that_with_D_for_every_moving_H": 1.7}}, "electrons_in_HSE06": {"gap of Si, eV": 1.13, "start": {"iao_charges": {"O209": -0.65, "H210": 0.43, "H211": 0.42, "Si7": 0.27}, "hirshfeld_spins": {"Si7": 0.15, "Si8": 0.06, "Si16": 0.05, "Si15": 0.04}, "localised orbitals over the valence edge of Si": [{"eV": 1.07, "spin": "up", "filling": 1.0, "largest_shares": {"Si7": 0.15, "Si8": 0.06, "Si16": 0.04, "Si15": 0.04}}]}, "top": {"iao_charges": {"O209": -0.72, "H210": 0.42, "H211": 0.21, "Si7": 0.38}, "hirshfeld_spins": {"Si7": 0.19, "Si4": 0.08, "Si15": 0.08, "H211": 0.07}, "localised orbitals over the valence edge of Si": [{"eV": 0.67, "spin": "up", "filling": 1.0, "largest_shares": {"Si7": 0.18, "H211": 0.09, "Si4": 0.08, "Si15": 0.06}}]}, "end": {"iao_charges": {"O209": -0.81, "H210": 0.41, "H211": -0.11, "Si7": 0.6}, "hirshfeld_spins": {"Si7": 0.21, "Si15": 0.14, "Si8": 0.05, "Si16": 0.05}, "localised orbitals over the valence edge of Si": [{"eV": 0.89, "spin": "up", "filling": 1.0, "largest_shares": {"Si7": 0.16, "Si15": 0.1, "H211": 0.08, "Si8": 0.04}}]}}, "ends_in_HSE06": {"start": [{"atom": "O209", "bonds_angstrom": {"H211": 0.971, "H210": 0.98, "Si7": 1.935}, "bond_angles_degrees": [108.9, 109.3, 121.1]}, {"atom": "H210", "bonds_angstrom": {"O209": 0.98}}, {"atom": "H211", "bonds_angstrom": {"O209": 0.971}}, {"atom": "Si7", "bonds_angstrom": {"O209": 1.935, "Si15": 2.332, "Si16": 2.341, "Si8": 2.36}, "bond_angles_degrees": [89.4, 104.9, 112.5, 113.9, 114.4, 119.5]}], "end": [{"atom": "O209", "bonds_angstrom": {"H210": 0.962, "Si7": 1.643}, "bond_angles_degrees": [114.3]}, {"atom": "H210", "bonds_angstrom": {"O209": 0.962}}, {"atom": "H211", "bonds_angstrom": {"Si15": 1.578, "Si7": 1.676}, "bond_angles_degrees": [146.9]}, {"atom": "Si7", "bonds_angstrom": {"O209": 1.643, "H211": 1.676, "Si16": 2.322, "Si8": 2.336}, "bond_angles_degrees": [89.1, 92.0, 105.9, 117.6, 117.7, 129.8]}]}, "near_atoms_in_HSE06_angstrom": {"start": {"H211": [0.49, -0.17, -1.46], "O209": [1.37, -0.31, -1.09], "Si15": [-0.34, 0.31, 1.77], "H210": [1.98, 0.37, -1.46], "Si7": [1.65, -0.43, 0.82], "Si4": [-1.99, 1.38, 0.44], "O161": [-1.32, 2.06, -0.91], "O175": [-0.64, -2.75, -0.53], "O167": [-0.98, -1.24, -2.66], "Si128": [-0.41, -2.69, -2.13], "O170": [0.48, 2.05, -2.79], "Si120": [-0.29, 3.02, -1.71], "Si8": [3.33, 1.22, 0.66], "Si20": [-1.67, -1.16, 3.07], "Si23": [0.95, 1.65, 3.22], "O186": [1.16, -2.8, -2.43], "Si16": [2.45, -2.43, 1.74], "O185": [3.45, 1.6, -1.0], "Si130": [-1.89, -0.46, -3.78], "Si140": [0.43, 1.46, -4.31], "O159": [1.5, 0.26, -4.56], "O146": [3.74, -2.09, -2.51], "Si116": [2.55, -2.94, -3.24], "Si24": [3.81, -1.14, 3.16], "Si11": [5.13, 0.26, 1.8], "Si129": [4.56, 2.63, -1.64]}, "top, those over 0.1 Å from the start": {"H211": [0.0, 0.0, 0.0], "O209": [0.96, -0.43, -0.8], "H210": [1.33, 0.21, -1.43], "Si7": [1.75, -0.5, 0.77], "O167": [-1.05, -1.3, -2.72]}, "end, those over 0.1 Å from the start": {"H211": [0.52, -0.53, 1.27], "O209": [1.24, -0.52, -1.01], "Si15": [-0.57, 0.4, 1.93], "H210": [1.65, 0.09, -1.63], "Si7": [1.98, -0.61, 0.45], "O167": [-1.04, -1.29, -2.73], "Si8": [3.4, 1.23, 0.57], "Si20": [-1.78, -1.19, 3.14], "Si16": [2.54, -2.48, 1.71], "O185": [3.56, 1.69, -1.03], "Si129": [4.65, 2.7, -1.69]}}, "other_routes_in_r²SCAN": ["Its top lies 0.31 eV over the given one's, and in it Si7–Si15 also breaks and Si7–O209 doesn't change as named.", "It came to the given one's energies again."], "run_times": ["r²SCAN relaxation in our DFT code (208 atoms): 37 s on 16 vCPUs (AMD EPYC).", "r²SCAN single point with a search for lower states in our DFT code, 5 runs (207 to 210 atoms): 67 to 262 s each on 16 vCPUs (AMD EPYC, Intel Xeon).", "sketches of the reaction's routes from a model of springs: 4 s on 2 vCPUs (AMD EPYC).", "searches for saddles and their ends with a learned potential, and not DFT (210 atoms): 74 s on one shared H100.", "r²SCAN single point in our DFT code, 6 runs (210 atoms): 70 to 239 s each on 16 vCPUs (AMD EPYC, AMD EPYC 9755, Intel Xeon).", "r²SCAN relaxation of a reaction's end in our DFT code, 13 runs (207 to 210 atoms): 110 to 439 s each on 16 vCPUs (AMD EPYC, AMD EPYC 9755, Intel Xeon).", "search of the reaction's routes with the learned potential PET-MAD (210 atoms): 752 s on 16 vCPUs (AMD EPYC).", "r²SCAN elastic band in our DFT code, 3 runs (210 atoms): 1,395 to 2,136 s each on 16 vCPUs (AMD EPYC, Intel Xeon).", "HSE06 relaxation in our DFT code (208 atoms): 17 s on one H200.", "HSE06 single point with a search for lower states in our DFT code (208 atoms): 27 s on one H200.", "HSE06 relaxation of a reaction's end in our DFT code, 2 runs (210 atoms): 655 to 1,210 s each on 16 vCPUs (AMD EPYC, Intel Xeon 6975P-C).", "HSE06 elastic band in our DFT code (210 atoms): 5,213 s on 32 vCPUs (AMD EPYC).", "HSE06 single point with a search for lower states in our DFT code, 3 runs (210 atoms): 797 to 1,102 s each on 16 vCPUs (AMD EPYC, Intel Xeon).", "HSE06 relaxation of a reaction's end in our DFT code (207 atoms): 22 s on one H100.", "HSE06 single point with a search for lower states in our DFT code (207 atoms): 27 s on one H100.", "HISS single point with a search for lower states in our DFT code, 3 runs (210 atoms): 1,096 to 1,472 s each on 16 vCPUs (Intel Xeon).", "HISS single point with a search for lower states in our DFT code, 2 runs (207 to 208 atoms): 48 to 50 s each on one H200.", "RPBE single point with a search for lower states in our DFT code, 5 runs (207 to 210 atoms): 53 to 188 s each on 16 vCPUs (AMD EPYC, Intel Xeon).", "r²SCAN+rVV10 single point with a search for lower states in our DFT code, 5 runs (207 to 210 atoms): 80 to 355 s each on 16 vCPUs (AMD EPYC, Intel Xeon).", "LC-ωPBE single point with a search for lower states in our DFT code, 3 runs (210 atoms): 4,105 to 7,801 s each on 16 vCPUs (Intel Xeon).", "LC-ωPBE single point with a search for lower states in our DFT code, 2 runs (207 to 208 atoms): 59 to 60 s each on one H200.", "r²SCAN displacements of hydrogen in our DFT code, 3 runs (210 atoms): 240 to 461 s each on 16 vCPUs (AMD EPYC, Intel Xeon)."]}